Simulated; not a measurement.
{"formula": "SrZnCoF6", "space_group": "P-31c", "property": "lattice thermal conductivity", "of": {"temperature_K": 300}, "method": {"name": "the phonons' Boltzmann equation with three-phonon, four-phonon and isotope scattering but none by spins, and wave-like tunnelling between branches, on forces from r²SCAN+U", "program": "The DFT code, phono3py 4.13 and FourPhonon 1.3, with our own scripts for the force constants", "known_error": "In our test of r²SCAN near 300 K on 44 crystals that are bonded in three dimensions, it lay typically 13% above single crystals' measured values and 50% above polycrystals', and one in ten was off by a factor of 2. None of those was a metal or a magnet, or held hydrogen."}, "notes": ["The crystal is taken as perfectly ordered, and any mixing of its elements on one kind of site, as in a solid solution, would usually lower the conductivity, and greatly if their masses differ widely.", "The conductivity is a mean over directions, for the perfect lattice as it is at 0 K, whether or not that survives to this temperature.", "The force constants were fitted to the forces in 78 randomly displaced supercells, with Born charges found by perturbation theory with PBEsol+U, on the crystal as relaxed in that, with a U of 3.32 eV on Co.", "The forces are those of the ferromagnetic state that was calculated, at 0 K. Heat that the spins carry is left out, and so is their scattering of phonons. That scattering would lower the lattice's part, above all where the spins are disordered. In our test at 300 K, MnF₂, MnO and MnTe, and NiO and Fe₂O₃ with a U, came out at 0.7 to 1.4 times their measured conductivities, but Cr₂O₃ at 3.4 times.", "The strongest bonds set the cubic forces' share, which says little of a loosely held atom.", "The carriers' medians are weighted by the heat that each mode carries, and that of the free path needn't be the product of the other two. These medians follow whichever modes still carry the heat, so more scattering can raise them.", "Branches are counted from the lowest at each wavevector.", "The phonons' mesh has 405 wavevectors, and a listed mode's share of the heat is that of all its equivalent wavevectors together. The modes nearest Γ also stand for the longer waves that the mesh misses, so their shares, and those of the lowest frequencies, depend on the mesh.", "Tunnelling between branches is in the conductivity, and is left out of the shares of the heat and of the medians.", "The heat capacity and the diffusivity too are the vibrations' alone.", "Wavevectors q are in the reciprocal axes of the conventional cell.", "The remaining notes are on the crystal's structure and ground state.", "In our tests on five chlorides and bromides, the gap in r²SCAN with a U was up to 1.5 eV too narrow. We have tested no fluoride, whose gap may be several eV too narrow.", "r²SCAN+U can choose the wrong magnetic order, or give one to a crystal that really has none."], "caution": "Some of these results are doubtful; see the notes after them.", "structure": {"cell": {"a": 5.343, "c": 10.37}, "sites": [["Sr", "2b", 0, 0, 0], ["Zn", "2c", "1/3", "2/3", 0.25], ["Co", "2d", "2/3", "1/3", 0.25], ["F", "12i", -0.0018, 0.3602, 0.6434]], "relaxed_in": "r²SCAN+U (U = 2.3 eV on Co)", "starting_structure": "a calculated one from the Alexandria database"}, "values": {"conductivity_W_per_m_K": 3.4, "conductivity_by_axis_W_per_m_K": {"a": 3.6, "b": 3.6, "c": 2.9}, "isotopically_pure_conductivity_W_per_m_K": 3.4, "conductivity_in_100_nm_grains_W_per_m_K": 2.7, "conductivity_by_axis_within_one_100_nm_grain_W_per_m_K": {"a": 2.9, "b": 2.9, "c": 2.3}, "frequency_below_which_heat_is_carried_in_100_nm_grains_cm-1": {"50%": 58, "90%": 147}, "percent_of_heat_by_the_lowest_three_branches_in_100_nm_grains": 53, "lattice_thermal_diffusivity_mm2_per_s": 1.3, "isochoric_heat_capacity_MJ_per_m3_K": 2.55, "heat_carriers": {"median_free_path_nm": 16, "median_speed_km_per_s": 2.5, "median_lifetime_ps": 5.7, "percent_of_heat_capacity_that_carries_half_the_heat": 1.0}, "frequency_below_which_heat_is_carried_cm-1": {"50%": 51, "90%": 132}, "percent_of_heat_by_frequency_cm-1": {"0 to 20": 5, "20 to 40": 25, "40 to 60": 32, "60 to 80": 14, "80 to 100": 8, "100 to 120": 5, "120 to 140": 3, "140 to 160": 2, "160 to 180": 1, "180 to 200": 1, "over 200": 5}, "percent_of_heat_by_branch": {"1": 21, "2": 23, "3": 18, "4": 8, "5": 6, "6": 4, "7 to 54": 20}, "modes_that_carry_the_most_heat": [{"branch": 3, "at": "q = (1/9, 0, 0)", "equivalent_wavevectors": 6, "frequency_cm-1": 41, "speed_km_per_s": 5.1, "lifetime_ps": 16, "percent_of_heat": 6.3}, {"branch": 1, "at": "q = (1/9, 0, 1/5)", "equivalent_wavevectors": 12, "frequency_cm-1": 22, "speed_km_per_s": 2.5, "lifetime_ps": 41, "percent_of_heat": 6.3}, {"branch": 2, "at": "q = (1/9, 0, 1/5)", "equivalent_wavevectors": 12, "frequency_cm-1": 26, "speed_km_per_s": 3.1, "lifetime_ps": 22, "percent_of_heat": 5.6}, {"branch": 2, "at": "q = (1/9, 0, 0)", "equivalent_wavevectors": 6, "frequency_cm-1": 26, "speed_km_per_s": 3.1, "lifetime_ps": 28, "percent_of_heat": 4.2}, {"branch": 3, "at": "q = (1/9, 0, 1/5)", "equivalent_wavevectors": 12, "frequency_cm-1": 52, "speed_km_per_s": 4.7, "lifetime_ps": 7.6, "percent_of_heat": 4.2}, {"branch": 2, "at": "q = (2/9, 0, 1/5)", "equivalent_wavevectors": 12, "frequency_cm-1": 48, "speed_km_per_s": 3.2, "lifetime_ps": 10.0, "percent_of_heat": 2.0}, {"branch": 2, "at": "q = (1/9, 0, 2/5)", "equivalent_wavevectors": 12, "frequency_cm-1": 43, "speed_km_per_s": 3.4, "lifetime_ps": 8.5, "percent_of_heat": 2.0}, {"branch": 1, "at": "q = (1/9, 0, 0)", "equivalent_wavevectors": 6, "frequency_cm-1": 16, "speed_km_per_s": 1.9, "lifetime_ps": 32, "percent_of_heat": 1.8}], "heat_capacity_weighted_anharmonic_linewidth_percent_of_frequency": 3.8, "cubic_forces_at_classical_thermal_displacements_percent_of_harmonic": 25, "four_phonon_percent_of_heat_carrying_phonons_scattering": 11, "tunnelling_percent_of_conductivity": 13}, "ground_state": {"method": "r²SCAN+U", "program": "dft", "energy_above_hull_meV_per_atom": 21, "magnetic_order": "ferromagnetic", "kind_of_order_is_decided_in_this_method": false}, "notes_on_the_results": {"notes": ["The conductivity would be 11% higher without four-phonon scattering, and unchanged in the relaxation-time approximation.", "Our own correction for the longest sound waves, which phono3py's mesh samples poorly, gives 12% of the conductivity.", "The grains' walls are taken to scatter every phonon. The conductivity in grains includes 0.45 W/(m K) of tunnelling, which was calculated again with the walls' scattering added to the modes' widths. The values by axis within one grain include tunnelling.", "Tunnelling isn't calculated again for the mean values without four-phonon scattering and with one isotope of each element, but is held at 0.45 W/(m K).", "By the fitted force constants, the lowest optical mode at Γ is 79 cm⁻¹, moving the atoms mostly perpendicular to c, with 48% of its kinetic energy on F, 28% on Zn and 24% on Co; and the lowest mode of the waves that double the cell, at M, is 28 cm⁻¹, moving the atoms mostly perpendicular to c, with 44% of its kinetic energy on Sr, 30% on F, 14% on Zn and 12% on Co. Under 40 cm⁻¹ the fit can be off by tens of cm⁻¹, and can hide a weak instability. A mode can be low because its atoms are heavy, so these shares needn't show which atom is held most loosely.", "A separate calculation of its harmonic spectrum, by frozen waves, found no imaginary mode at its own wavevectors.", "The remaining notes are on the crystal's structure and ground state.", "The magnetic order is undecided, since the lowest states are too close to rank with confidence."]}, "run_times": {"this_property": ["Drawing of randomly displaced supercells: 2 s on 4 vCPUs (AMD EPYC).", "r²SCAN+U single point, 76 runs (spin-polarised): from 16 s (54 atoms, 4 k-points) to 86 s (90 atoms, 2×2×2 k-mesh) on 16 vCPUs (AMD EPYC), summing to 46 min.", "r²SCAN+U single point, 6 runs (54 atoms, 3 k-points, spin-polarised): 34 to 50 s each on 4 vCPUs (AMD EPYC), summing to 4.3 min.", "PBEsol+U single point, 5 runs (18 atoms, spin-polarised): from 9 s (32 k-points, light settings) to 23 s (196 k-points) on 4 vCPUs (AMD EPYC), summing to 69 s.", "PBEsol+U search for the lowest filling of the orbitals, 2 runs (18 atoms, 12 k-points, spin-polarised, light settings): 5 to 48 s each on 4 vCPUs (AMD EPYC).", "PBEsol+U relaxation (18 atoms, 48 k-points, spin-polarised, 5 steps): 25 s on 4 vCPUs (AMD EPYC).", "PBEsol+U single point with band energies, 2 runs (18 atoms, 196 k-points, spin-polarised): 12 s (bands at 21 k-points) and 14 s (bands at 37 k-points) on 16 vCPUs (AMD EPYC).", "PBEsol+U DFPT permittivity and Born charges with their ground state (18 atoms, 48 k-points, spin-polarised): 94 s on 16 vCPUs (AMD EPYC).", "phono3py and FourPhonon, phonon Boltzmann transport with three-phonon scattering and randomly sampled four-phonon processes, after a fit of force constants to given forces (18 atoms, 405 three-phonon q-points): 3.6 min on 16 vCPUs (AMD EPYC).", "Together these used 14 vCPU-hours."]}}